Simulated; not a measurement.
{"formula": "PtCu2Ga2", "space_group": "C2/m", "property": "relaxed structure and formation energy", "method": {"name": "r²SCAN", "program": "our DFT code", "known_error": "On alloys and other crystals with few anions or none in our tests, it missed measured formation enthalpies by 0.05 eV per atom and volumes by 1.5% on average. Its competing phases and elements may have used any of our builds. Put on one zero, their energies agreed within 0.13 meV per atom in nine of ten, but about one magnetic run in fifty ended in another state."}, "notes": ["A learned potential took the relaxation's first steps, and DFT finished it. No distortion of lower symmetry was looked for, except any that an order of spins or orbitals brings, so the crystal may be unstable against one.", "The values with spin–orbit coupling rest on a further run, with no atom moved. All the others leave it out. In our tests on six compounds, our DFT code and VASP differed by 0.01 eV per atom on average in the coupling's effect on the formation energy.", "The hull is built from a list of measured and predicted phases of these elements, in the same method. Most of those were relaxed by a learned potential and then loosely by DFT, which in a few left the potential's cell as it was.", "In our tests the cohesive energies of 22 transition metals missed by 0.4 eV per atom on average, and a compound carries its elements' errors in proportion.", "The states at the Fermi level are averaged over about 0.1 eV.", "The formation energy is relative to fcc Pt, fcc Cu and α-Ga.", "Our list of phases has no other structure of this formula, so none was compared."], "structure": {"cell": {"a": 8.192, "b": 3.591, "c": 6.21, "beta": 132.27}, "sites": [["Pt", "2a", 0, 0, 0], ["Cu", "4i", 0.1942, 0, 0.5889], ["Ga", "4i", 0.4124, 0, 0.2183]], "relaxed_in": "r²SCAN", "before_relaxation": {"source": "a calculated one from the Alexandria database", "space_group": "C2/m", "cell": {"a": 8.248, "b": 3.76, "c": 6.084, "beta": 132.06}, "sites": [["Pt", "2a", 0, 0, 0], ["Cu", "4i", 0.1951, 0, 0.5936], ["Ga", "4i", 0.4122, 0, 0.213]]}}, "values": {"formation_energy_eV_per_atom": -0.307, "energy_above_hull_meV_per_atom": 71, "cohesive_energy_eV_per_atom": 4.14, "band_gap_eV": 0.0, "states_at_fermi_level_per_eV_per_atom": 0.26, "unenhanced_sommerfeld_coefficient_mJ_per_K2_per_mol_of_atoms": 0.62, "density_g_per_cm3": 11.34, "volume_Å3_per_atom": 13.52, "magnetic_order": "none", "formation_energy_with_spin_orbit_eV_per_atom": -0.296, "band_gap_with_spin_orbit_eV": 0.0, "states_at_fermi_level_with_spin_orbit_per_eV_per_atom": 0.26, "dimensions_of_bonding": 3, "is_polar": false, "nearest_neighbours_Å": {"Cu–Cu": 2.57, "Cu–Ga": 2.57, "Pt–Ga": 2.62}, "neighbours": {"Pt": "6 Ga (4 at 2.62 and 2 at 2.66 Å) and 6 Cu (4 at 2.72 and 2 at 2.84 Å) [cuboctahedron]", "Cu": "3 Cu (1 at 2.57 and 2 at 2.58 Å), 6 Ga (5 at 2.57 to 2.61 and 1 at 3.01 Å) and 3 Pt (2 at 2.72 and 1 at 2.84 Å) [cuboctahedron]", "Ga": "6 Cu (5 at 2.57 to 2.61 and 1 at 3.01 Å), 3 Pt (2 at 2.62 and 1 at 2.66 Å) and 3 Ga (1 at 2.75 and 2 at 2.82 Å) [cuboctahedron]"}, "shortest_distances_of_other_pairs_Å": {"Pt–Pt": 3.59}, "lowest_mixture_of_other_formulas": [{"formula": "PtGa2", "space_group": "Fm-3m", "share_of_atoms": 0.6, "formation_energy_eV_per_atom": -0.63, "structure_is_from": "the Materials Project"}, {"formula": "Cu", "share_of_atoms": 0.4}], "energy_above_that_mixture_meV_per_atom": 71}, "notes_on_the_results": {"notes": ["No lower state came from starting with parallel spins."]}, "run_times": {"relaxation_and_ground_state": ["The learned potential PET-MAD, first guess at the structure, which DFT may not use (5 atoms): 11 s on 4 vCPUs (Intel Xeon).", "Our DFT code, r²SCAN single point, 5 runs (5 atoms): from 10 s (500 k-points, light settings) to 18 s (1,296 k-points) on 4 vCPUs (AMD EPYC), summing to 69 s.", "Our DFT code, r²SCAN relaxation, 2 runs (5 atoms): 9 s (576 k-points, 7 steps) and 14 s (1,296 k-points, 5 steps) on 16 vCPUs (AMD EPYC).", "Our DFT code, r²SCAN single point with band energies (5 atoms, 672 k-points, bands at 814 k-points): 10 s on 16 vCPUs (AMD EPYC).", "Our DFT code, r²SCAN single point with density of states (5 atoms, 288 k-points, 2,304-point k-mesh for the density of states): 11 s on 16 vCPUs (AMD EPYC).", "Our DFT code, r²SCAN+SOC single point with density of states (5 atoms, 288 k-points, 2,304-point k-mesh for the density of states): 24 s on 16 vCPUs (AMD EPYC).", "Together these used 23 vCPU-minutes."]}}